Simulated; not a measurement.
{"formula": "C15H15IN2O4", "space_group": "Cc", "property": "relaxed structure and formation energy", "method": {"name": "r²SCAN+rVV10", "program": "dft", "known_error": "On molecular and organic crystals with hydrogen in our tests, none with a Hubbard U, it put 14 formation energies 0.1 eV per atom below their measured enthalpies, and made volumes 5% too small, on average. Its competing phases and elements may have used any of our builds. Put on one zero, their energies agreed within 0.13 meV per atom in nine of ten, but about one magnetic run in fifty ended in another state."}, "notes": ["The values with spin–orbit coupling rest on a further run, with no atom moved. All the others leave it out.", "The hull is built from a list of measured and predicted phases of these elements, in the same method. Most of those were relaxed by a learned potential and then loosely by DFT, which in a few left the potential's cell as it was.", "The formation energy leaves out zero-point energy, which matters with so much hydrogen, and in our tests those of compounds rich in N–H bonds lay 0.06 to 0.19 eV per atom below their measured enthalpies.", "The cohesive energy is relative to free atoms, and not to free molecules.", "An organic compound can lie far above the hull and still keep, since its bonds change only over high barriers.", "The groups are judged by their atoms' distances, and leave out bonds to metals.", "A label such as C1 counts that element's sites, in the structure's order.", "The formation energy is relative to graphite, H₂ molecules, O₂ molecules, N₂ molecules and solid I₂.", "Our list of phases has no other structure of this formula, so none was compared.", "In a crystal of molecules, the gap in r²SCAN+rVV10 was typically 35 to 45% narrower than by G₀W₀ in our tests."], "structure": {"cell": {"a": 10.084, "b": 12.04, "c": 12.889, "beta": 102.81}, "sites": [["C", "4a", 0, 0.0119, 0], ["C", "4a", 0.0266, 0.3732, 0.8907], ["C", "4a", 0.0496, 0.0541, 0.8281], ["C", "4a", 0.1311, 0.0452, 0.0491], ["C", "4a", 0.1506, 0.3423, 0.5501], ["C", "4a", 0.1504, 0.2581, 0.2183], ["C", "4a", 0.1619, 0.2125, 0.3197], ["C", "4a", 0.1786, 0.088, 0.8787], ["C", "4a", 0.2204, 0.0829, 0.9892], ["C", "4a", 0.2664, 0.269, 0.1762], ["C", "4a", 0.2862, 0.1743, 0.376], ["C", "4a", 0.3256, 0.478, 0.8326], ["C", "4a", 0.3894, 0.2275, 0.2316], ["C", "4a", 0.4009, 0.1778, 0.3316], ["C", "4a", 0.4582, 0.4844, 0.3876], ["H", "4a", 0.0165, 0.0554, 0.7422], ["H", "4a", 0.0294, 0.3184, 0.0931], ["H", "4a", 0.1048, 0.2606, 0.5549], ["H", "4a", 0.0781, 0.4893, 0.5703], ["H", "4a", 0.0717, 0.2052, 0.3516], ["H", "4a", 0.0971, 0.4047, 0.752], ["H", "4a", 0.1627, 0.0412, 0.135], ["H", "4a", 0.1314, 0.3675, 0.4668], ["H", "4a", 0.2606, 0.3358, 0.5813], ["H", "4a", 0.2575, 0.3068, 0.0988], ["H", "4a", 0.2946, 0.137, 0.4537], ["H", "4a", 0.3006, 0.4783, 0.7457], ["H", "4a", 0.3227, 0.1068, 0.0288], ["H", "4a", 0.3287, 0.4558, 0.0116], ["H", "4a", 0.4776, 0.2353, 0.197], ["O", "4a", 0.0261, 0.2881, 0.164], ["O", "4a", 0.0493, 0.3902, 0.9889], ["O", "4a", 0.0909, 0.4199, 0.6103], ["O", "4a", 0.4169, 0.4755, 0.0611], ["N", "4a", 0.1185, 0.4044, 0.834], ["N", "4a", 0.2404, 0.4436, 0.8872], ["I", "4a", 0.3161, 0.1432, 0.7891]], "relaxed_in": "r²SCAN+rVV10", "before_relaxation": {"source": "a measured one from the Crystallography Open Database", "space_group": "Cc", "cell": {"a": 10.108, "b": 12.57, "c": 13.159, "beta": 102.89}, "sites": [["C", "4a", 0, 0.0078, 0], ["C", "4a", 0.0218, 0.3749, 0.8892], ["C", "4a", 0.0439, 0.0522, 0.8327], ["C", "4a", 0.1293, 0.0416, 0.0478], ["C", "4a", 0.147, 0.3452, 0.5539], ["C", "4a", 0.1501, 0.2604, 0.2186], ["C", "4a", 0.1595, 0.2135, 0.3158], ["C", "4a", 0.1732, 0.0858, 0.882], ["C", "4a", 0.2165, 0.0791, 0.9894], ["C", "4a", 0.265, 0.2659, 0.1782], ["C", "4a", 0.2805, 0.1734, 0.3712], ["C", "4a", 0.3216, 0.478, 0.837], ["C", "4a", 0.3871, 0.2242, 0.2322], ["C", "4a", 0.3949, 0.1748, 0.329], ["C", "4a", 0.4553, 0.4868, 0.3907], ["H", "4a", 0.0164, 0.0559, 0.7605], ["H", "4a", 0.0305, 0.3156, 0.1089], ["H", "4a", 0.0814, 0.2891, 0.5363], ["H", "4a", 0.081, 0.4787, 0.5776], ["H", "4a", 0.0827, 0.2094, 0.3436], ["H", "4a", 0.0947, 0.4042, 0.7673], ["H", "4a", 0.1574, 0.0389, 0.12], ["H", "4a", 0.1635, 0.3762, 0.4912], ["H", "4a", 0.2302, 0.3167, 0.5947], ["H", "4a", 0.2601, 0.2982, 0.1138], ["H", "4a", 0.2861, 0.1452, 0.4373], ["H", "4a", 0.2966, 0.481, 0.7646], ["H", "4a", 0.3041, 0.0998, 0.0219], ["H", "4a", 0.346, 0.4508, 0.0255], ["H", "4a", 0.4638, 0.2288, 0.2044], ["O", "4a", 0.0258, 0.2936, 0.1666], ["O", "4a", 0.0427, 0.3888, 0.985], ["O", "4a", 0.0968, 0.4241, 0.6123], ["O", "4a", 0.4193, 0.4689, 0.0619], ["N", "4a", 0.1133, 0.4066, 0.8343], ["N", "4a", 0.2369, 0.4426, 0.8894], ["I", "4a", 0.3087, 0.1405, 0.7935]]}}, "values": {"formation_energy_eV_per_atom": -0.212, "energy_above_hull_meV_per_atom": 256, "cohesive_energy_eV_per_atom": 4.89, "band_gap_eV": 2.6, "gap_is_direct": false, "least_direct_gap_eV": 2.62, "density_g_per_cm3": 1.8, "volume_Å3_per_atom": 10.31, "magnetic_order": "none", "formation_energy_with_spin_orbit_eV_per_atom": -0.212, "band_gap_with_spin_orbit_eV": 2.59, "least_direct_gap_with_spin_orbit_eV": 2.61, "covalent_groups_of_non_metals_per_formula_unit": {"C14H11IN2O3": 1, "CH4O": 1}, "dimensions_of_bonding": 0, "is_polar": true, "nearest_neighbours_Å": {"H–O": 0.98, "H–N": 1.03, "C–H": 1.08, "C–O": 1.25, "C–N": 1.29, "C–C": 1.38, "C–I": 2.1}, "neighbours": {"C1 and C6": "1 O at 1.34 Å and 2 C at 1.39 to 1.42 Å", "C2": "1 O at 1.25 Å, 1 N at 1.35 Å and 1 C at 1.46 Å", "C3, C4, C7, C9, C10, C11 and C13": "1 H at 1.08 Å and 2 C at 1.38 to 1.40 Å (C–C–C 120 to 121°)", "C5": "3 H (2 at 1.09 and 1 at 1.10 Å) and 1 O at 1.43 Å", "C8": "2 C at 1.38 and 1.39 Å (121° apart) and 1 I at 2.10 Å", "C12": "1 H at 1.09 Å, 1 N at 1.29 Å and 1 C at 1.44 Å (N–C–C 119°)", "C14 and C15": "3 C at 1.40 to 1.46 Å", "H1, H3, H5, H7, H8, H9, H10, H11, H12, H13 and H15": "1 C at 1.08 to 1.10 Å", "H2": "1 O at 0.99 Å, facing 1 O at 1.65 Å (O–H···O 169°)", "H4": "1 O at 0.98 Å, facing 1 O at 1.78 Å (O–H···O 176°)", "H6": "1 N at 1.03 Å, facing 1 O at 1.82 Å (N–H···O 169°)", "H14": "1 O at 1.00 Å, facing 1 N at 1.66 Å (O–H···N 148°)", "O1, O3 and O4": "1 H at 0.98 to 1.00 Å and 1 C at 1.34 to 1.43 Å", "O2": "1 C at 1.25 Å", "N1": "1 H at 1.03 Å, 1 N at 1.35 Å and 1 C at 1.35 Å (N–N–C 119°)", "N2": "1 C at 1.29 Å and 1 N at 1.35 Å (C–N–N 118°)", "I": "1 C at 2.10 Å"}, "lowest_mixture_of_other_formulas": [{"formula": "C", "share_of_atoms": 0.405}, {"formula": "H2O", "space_group": "R-3", "share_of_atoms": 0.243, "formation_energy_eV_per_atom": -1.067, "structure_is_from": "the Materials Project"}, {"formula": "NH3·H2O", "space_group": "Pbca", "share_of_atoms": 0.189, "formation_energy_eV_per_atom": -0.675}, {"formula": "NH4I", "space_group": "P4/nmm", "share_of_atoms": 0.162, "formation_energy_eV_per_atom": -0.499, "structure_is_from": "the Materials Project"}], "energy_above_that_mixture_meV_per_atom": 256}, "measured": ["Measured at an unlisted temperature: a = 10.108 Å, b = 12.570 Å, c = 13.159 Å and β = 102.89° (Acta Crystallographica E, 2012; COD 2236660). The relaxed volume is 6.4% smaller. In the measured cell, the relaxed fractional coordinates put every atom but H within 0.11 Å of its measured place, and every H within 0.47 Å. A measured place of H is often rough, above all where it was found with X-rays, which hardly see H and put it too near the atom that it is bonded to."], "notes_on_the_results": {"notes": ["DFT reaches this structure both by itself and after a learned potential has taken the relaxation's first steps. No distortion of lower symmetry was looked for, except any that an order of spins or orbitals brings, so the crystal may be unstable against one.", "Its volume ends 6% smaller than in the measured structure from which it began. The calculation leaves out thermal and zero-point expansion.", "The strongest bonds, judged by their lengths, form separate C₁₄H₁₁O₃N₂I and CH₄O groups, and the shortest contact between those is H–O at 1.65 Å. That joins two of one kind of part, and not parts of different kinds. Between atoms other than H it is O–O at 2.63 Å.", "No moments survive from a start with parallel spins.", "The band gap is indirect, from the zone-boundary point k = (0, 1, 0) to Γ. The least direct gap lies at the zone-boundary point k = (0, 1, 0). Here k is in the reciprocal axes of the conventional cell."]}, "run_times": {"relaxation_and_ground_state": ["The learned potential PET-MAD, first guess at the structure, which DFT may not use (74 atoms): 87 s on 4 vCPUs (AMD EPYC).", "r²SCAN+rVV10 single point, 3 runs (74 atoms, 12 k-points): from 11 s to 43 s (spin-polarised) on 16 vCPUs (Intel Xeon), summing to 88 s.", "r²SCAN+rVV10 relaxation, 4 runs (74 atoms): from 29 s (18 k-points, 2 steps) to 2.2 min (12 k-points, 13 steps) on 16 vCPUs (Intel Xeon), summing to 4.4 min.", "r²SCAN+rVV10 single point with band energies, 2 runs (74 atoms, 18 k-points): 16 s (bands at 10 k-points) and 96 s (bands at 53 k-points) on 16 vCPUs.", "r²SCAN+rVV10+SOC single point with band energies (74 atoms, 12 k-points, bands at 10 k-points): 73 s on 16 vCPUs (Intel Xeon).", "Together these used 2.5 vCPU-hours."]}}